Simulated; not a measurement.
{"material": "amorphous Zn₀.₉Ta₀.₁O₀.₇N₀.₃ on GaN", "family": "amorphous insulators on GaN and silicon carbide", "design": {"channel": "GaN", "host": "Zn", "guest": "Ta", "share": 0.1, "nitrogen": 0.3}, "what": "one cell of amorphous Zn₀.₉Ta₀.₁O₀.₇N₀.₃", "formula": "Ta7Zn63N21O49", "method": "Quenched from the melt with the learned potential PET-MAD, which also gave the vibrations, and relaxed with its cell in r²SCAN (our DFT code). The gap with vibrations is from one snapshot, so its difference from the gap at rest is noisy. A gap is at Γ. It passes over one filled level for every 20 anions, and up to as many empty ones that are spread over fewer than ten atoms. The optical permittivity is from r²SCAN in VASP.", "check_against_measurements": {"summary": "Barriers for holes were compared with 18 photoemission values from three groups, mostly of simple oxides on GaN. A change of insulator within one group's values was 0.63 eV off, against 1.03 eV for predicting no change, but among the metal oxides alone it was hardly better than predicting no change. Barriers for electrons failed the same check (1.6 eV off, no better than no change), and oxynitrides, the interface's own dipole and the other properties are unchecked.", "properties": {"barrier for holes": {"bar": "missed, with an error in a change of 0.63 eV, where 0.5 was allowed and predicting no change gives 1.03", "least_change_taken_as_resolved": "0.65 eV"}}, "failed": {"barrier for electrons": "an error in a change of 1.63 eV, against a bar of 0.50 and 1.60 for predicting no change"}}, "known_limit": "Against 12 measured cases on GaN and SiC, ten of this method's conduction edges were within about 0.8 eV, as often high as low. MgO's was about 3 eV too low, and that of an oxide of Al and Ti 1.5 eV too high. So a change in the barrier for electrons between insulators was no better than predicting none.", "caveats": ["By our own rule, a cell is partly crystallised if its cations' strongest Bragg peak is over half a perfect crystal's. Glassy ones have 0.15 to 0.4 of it, and some lie between.", "The hybrid's gaps of these glasses can miss those of real films by about 2 eV either way. Silica's is 9.9 eV against a measured 8.9 (Afanas'ev and Stesmans, 2000), and MgO's barriers on GaN are 2.3 eV for holes and 0.1 for electrons, against a measured 1.2 and 2.8 (Supardan and colleagues, 2019)."], "quench_ps": 15.6, "partly_crystallised": false, "density_g_cm3": 5.697, "optical_permittivity_zz": 4.751, "gap_ev": {"r2scan": 1.386, "hse06": 2.346, "dielectric_dependent_pbe0": 2.746, "dielectric_dependent_pbe0_with_vibrations": 2.579}, "cations": {"Ta": {"anions_around": 5.0, "median_bond_angstrom": 1.969}, "Zn": {"anions_around": 3.619, "median_bond_angstrom": 1.973}}, "largest_force_left_ev_angstrom": 0.05, "structure_from_learned_potential": {"lattice_angstrom": [[12.399, 0.0, 0.0], [0.0, 12.399, 0.0], [0.0, 0.0, 12.399]], "sites_fractional": [["O", 0.3489, 0.2592, 0.523], ["O", 0.0015, 0.751, 0.396], ["O", 0.8568, 0.9133, 0.7395], ["Zn", 0.7681, 0.3312, 0.1097], ["N", 0.4648, 0.9779, 0.0723], ["Zn", 0.0183, 0.4261, 0.8287], ["O", 0.4843, 0.1213, 0.7017], ["O", 0.6463, 0.4736, 0.3853], ["O", 0.8702, 0.0762, 0.9046], ["O", 0.2426, 0.6767, 0.7801], ["Zn", 0.9436, 0.7262, 0.9407], ["N", 0.0324, 0.7951, 0.8389], ["Zn", 0.5485, 0.6824, 0.1736], ["Zn", 0.5595, 0.8831, 0.5786], ["Ta", 0.9571, 0.9449, 0.8496], ["Zn", 0.5621, 0.2472, 0.1204], ["Zn", 0.2868, 0.6493, 0.1179], ["Zn", 0.9694, 0.1102, 0.4659], ["Zn", 0.9385, 0.8839, 0.311], ["Zn", 0.7208, 0.5487, 0.2705], ["Zn", 0.3667, 0.7527, 0.3812], ["Zn", 0.3147, 0.4069, 0.482], ["Zn", 0.925, 0.5312, 0.1038], ["N", 0.0348, 0.6002, 0.6129], ["Zn", 0.7918, 0.7539, 0.5216], ["Zn", 0.9769, 0.6188, 0.4699], ["Zn", 0.0378, 0.1009, 0.2527], ["N", 0.855, 0.6368, 0.024], ["Zn", 0.2042, 0.1769, 0.5681], ["N", 0.876, 0.484, 0.8153], ["Zn", 0.1861, 0.8038, 0.8565], ["Zn", 0.784, 0.1311, 0.2185], ["O", 0.5929, 0.5348, 0.6233], ["O", 0.8492, 0.8646, 0.9568], ["N", 0.5658, 0.1871, 0.9677], ["N", 0.6153, 0.9756, 0.3273], ["Zn", 0.5562, 0.9332, 0.9594], ["O", 0.4038, 0.3857, 0.3478], ["N", 0.0605, 0.4757, 0.1354], ["Zn", 0.6857, 0.6497, 0.6806], ["N", 0.2902, 0.4691, 0.6458], ["N", 0.5818, 0.2092, 0.4557], ["Zn", 0.3478, 0.899, 0.0072], ["O", 0.296, 0.1585, 0.9355], ["N", 0.2295, 0.9988, 0.113], ["O", 0.0628, 0.0371, 0.793], ["N", 0.6769, 0.6939, 0.2398], ["O", 0.7994, 0.2804, 0.9659], ["O", 0.2623, 0.0383, 0.536], ["O", 0.7633, 0.358, 0.6514], ["Zn", 0.0644, 0.7273, 0.6981], ["Zn", 0.4241, 0.4535, 0.9965], ["Zn", 0.2295, 0.0686, 0.8061], ["Zn", 0.0178, 0.8655, 0.513], ["O", 0.0759, 0.2257, 0.4936], ["O", 0.1254, 0.843, 0.6148], ["Zn", 0.5334, 0.471, 0.7562], ["Zn", 0.5236, 0.2373, 0.8289], ["Zn", 0.6274, 0.0579, 0.7205], ["O", 0.9952, 0.2643, 0.2667], ["Ta", 0.2795, 0.5319, 0.7872], ["Ta", 0.1331, 0.8864, 0.087], ["Zn", 0.1557, 0.4722, 0.0154], ["O", 0.8077, 0.6033, 0.5658], ["Zn", 0.7939, 0.7206, 0.1335], ["Zn", 0.8214, 0.9903, 0.6088], ["N", 0.4224, 0.5294, 0.8619], ["N", 0.2588, 0.8473, 0.3928], ["O", 0.4663, 0.8119, 0.899], ["Ta", 0.1277, 0.503, 0.2817], ["Ta", 0.7807, 0.3468, 0.8043], ["O", 0.4683, 0.3695, 0.1106], ["O", 0.82, 0.4535, 0.1985], ["O", 0.4717, 0.3304, 0.7194], ["Zn", 0.7248, 0.4647, 0.5324], ["Zn", 0.6841, 0.8459, 0.2874], ["O", 0.9087, 0.1271, 0.6125], ["Zn", 0.8383, 0.2538, 0.5589], ["Zn", 0.8531, 0.9535, 0.0866], ["N", 0.687, 0.251, 0.2154], ["N", 0.4125, 0.8745, 0.6209], ["O", 0.0322, 0.9552, 0.0016], ["O", 0.0339, 0.9869, 0.3968], ["O", 0.2816, 0.9269, 0.8547], ["O", 0.8247, 0.8517, 0.2109], ["Zn", 0.5085, 0.2389, 0.592], ["Zn", 0.4442, 0.2312, 0.3774], ["O", 0.1969, 0.6357, 0.2492], ["Zn", 0.1865, 0.2778, 0.877], ["O", 0.4611, 0.6421, 0.391], ["N", 0.6629, 0.0033, 0.5782], ["Zn", 0.7376, 0.8491, 0.8403], ["Zn", 0.3897, 0.0326, 0.6215], ["O", 0.6385, 0.7516, 0.559], ["N", 0.1683, 0.4461, 0.8636], ["Zn", 0.902, 0.3779, 0.3213], ["Zn", 0.0589, 0.3139, 0.1331], ["Zn", 0.2662, 0.8614, 0.557], ["Zn", 0.5424, 0.6361, 0.5184], ["Zn", 0.1584, 0.5234, 0.5801], ["O", 0.8072, 0.1171, 0.4103], ["O", 0.6629, 0.4329, 0.8448], ["Zn", 0.5267, 0.0138, 0.2082], ["Ta", 0.6644, 0.0743, 0.4393], ["O", 0.992, 0.5131, 0.3512], ["Zn", 0.456, 0.6661, 0.9278], ["Zn", 0.5005, 0.4974, 0.3538], ["Zn", 0.7842, 0.5844, 0.8942], ["Zn", 0.9101, 0.5476, 0.6814], ["Zn", 0.4288, 0.1141, 0.996], ["O", 0.2263, 0.7738, 0.0288], ["O", 0.293, 0.4962, 0.0843], ["O", 0.1943, 0.4902, 0.4293], ["Zn", 0.1352, 0.2644, 0.3602], ["O", 0.7059, 0.2002, 0.7891], ["Zn", 0.3076, 0.0867, 0.2114], ["O", 0.9448, 0.2831, 0.7935], ["Zn", 0.0308, 0.1761, 0.7111], ["O", 0.4376, 0.1533, 0.2411], ["Zn", 0.6764, 0.3085, 0.3611], ["N", 0.1979, 0.2074, 0.7294], ["O", 0.2, 0.3625, 0.2569], ["O", 0.7098, 0.6996, 0.8187], ["O", 0.8115, 0.3526, 0.4436], ["O", 0.4371, 0.6733, 0.0859], ["Zn", 0.3135, 0.311, 0.6878], ["N", 0.0871, 0.2397, 0.002], ["Zn", 0.1429, 0.7646, 0.3325], ["O", 0.0667, 0.8424, 0.2107], ["Ta", 0.71, 0.1131, 0.9345], ["O", 0.7257, 0.0565, 0.075], ["Zn", 0.1722, 0.1183, 0.0321], ["Zn", 0.3443, 0.3861, 0.1985], ["O", 0.9119, 0.0511, 0.1947], ["O", 0.1846, 0.1223, 0.3005], ["Zn", 0.95, 0.206, 0.9401], ["Zn", 0.4036, 0.8549, 0.7687], ["N", 0.6576, 0.984, 0.8578], ["O", 0.8617, 0.8821, 0.4994], ["Zn", 0.2005, 0.9946, 0.3961]]}, "structure_after_r2scan": {"lattice_angstrom": [[12.457, 0.076, -0.075], [0.076, 12.378, -0.116], [-0.075, -0.116, 12.22]], "sites_fractional": [["O", 0.3466, 0.257, 0.5237], ["O", 0.0007, 0.746, 0.3943], ["O", 0.8556, 0.9094, 0.7389], ["Zn", 0.765, 0.336, 0.1142], ["N", 0.4653, 0.9812, 0.0714], ["Zn", 0.0199, 0.4277, 0.8277], ["O", 0.4811, 0.122, 0.7036], ["O", 0.6407, 0.4883, 0.3838], ["O", 0.8656, 0.0775, 0.9063], ["O", 0.247, 0.6721, 0.7843], ["Zn", 0.9394, 0.7244, 0.9388], ["N", 0.0329, 0.7949, 0.8436], ["Zn", 0.5391, 0.6776, 0.1915], ["Zn", 0.56, 0.8777, 0.5688], ["Ta", 0.9552, 0.9456, 0.8513], ["Zn", 0.5604, 0.2558, 0.1296], ["Zn", 0.2862, 0.6422, 0.1162], ["Zn", 0.971, 0.1066, 0.4674], ["Zn", 0.936, 0.8787, 0.3158], ["Zn", 0.7274, 0.5573, 0.2714], ["Zn", 0.3651, 0.7396, 0.3628], ["Zn", 0.3269, 0.4152, 0.4889], ["Zn", 0.9254, 0.5346, 0.1007], ["N", 0.0355, 0.5985, 0.616], ["Zn", 0.7895, 0.7536, 0.5148], ["Zn", 0.9744, 0.6165, 0.4723], ["Zn", 0.0405, 0.098, 0.2539], ["N", 0.8494, 0.6378, 0.0209], ["Zn", 0.2062, 0.1729, 0.5654], ["N", 0.8776, 0.4852, 0.814], ["Zn", 0.1874, 0.7999, 0.8587], ["Zn", 0.7906, 0.1419, 0.227], ["O", 0.5912, 0.5346, 0.614], ["O", 0.8482, 0.8666, 0.9583], ["N", 0.5634, 0.1984, 0.9767], ["N", 0.6091, 0.9796, 0.3297], ["Zn", 0.5575, 0.9333, 0.9595], ["O", 0.4071, 0.3891, 0.356], ["N", 0.0582, 0.4731, 0.135], ["Zn", 0.6674, 0.6591, 0.6708], ["N", 0.2941, 0.467, 0.6469], ["N", 0.5816, 0.2123, 0.4596], ["Zn", 0.3449, 0.907, 0.0083], ["O", 0.2934, 0.1566, 0.9402], ["N", 0.2304, 0.9932, 0.1146], ["O", 0.0588, 0.036, 0.7935], ["N", 0.6784, 0.7001, 0.239], ["O", 0.7975, 0.2817, 0.9695], ["O", 0.263, 0.0329, 0.5333], ["O", 0.7581, 0.3508, 0.6536], ["Zn", 0.0656, 0.7268, 0.7], ["Zn", 0.4379, 0.4791, 0.0194], ["Zn", 0.2274, 0.0653, 0.8053], ["Zn", 0.0198, 0.8616, 0.5152], ["O", 0.0728, 0.2244, 0.4995], ["O", 0.1305, 0.8381, 0.615], ["Zn", 0.5377, 0.4743, 0.7533], ["Zn", 0.526, 0.2455, 0.8341], ["Zn", 0.6245, 0.0591, 0.721], ["O", 0.9932, 0.2639, 0.2728], ["Ta", 0.2851, 0.5277, 0.7921], ["Ta", 0.1317, 0.8826, 0.0849], ["Zn", 0.155, 0.463, 0.0165], ["O", 0.8104, 0.6047, 0.5601], ["Zn", 0.7903, 0.7268, 0.1307], ["Zn", 0.8209, 0.9892, 0.6087], ["N", 0.4286, 0.5266, 0.8669], ["N", 0.2602, 0.8373, 0.3892], ["O", 0.4663, 0.8142, 0.9013], ["Ta", 0.1285, 0.4996, 0.2841], ["Ta", 0.7837, 0.3471, 0.807], ["O", 0.4916, 0.4046, 0.146], ["O", 0.8218, 0.4585, 0.1995], ["O", 0.4716, 0.3332, 0.7221], ["Zn", 0.7263, 0.4653, 0.5409], ["Zn", 0.682, 0.85, 0.2893], ["O", 0.9076, 0.1251, 0.6129], ["Zn", 0.8374, 0.2516, 0.5576], ["Zn", 0.8503, 0.9583, 0.089], ["N", 0.6878, 0.2581, 0.2227], ["N", 0.4157, 0.8721, 0.6184], ["O", 0.0314, 0.9593, 0.0037], ["O", 0.0354, 0.9828, 0.3966], ["O", 0.2795, 0.9247, 0.8542], ["O", 0.822, 0.8595, 0.213], ["Zn", 0.5065, 0.239, 0.5958], ["Zn", 0.4411, 0.234, 0.3815], ["O", 0.1992, 0.63, 0.2493], ["Zn", 0.1884, 0.2745, 0.8795], ["O", 0.4674, 0.6352, 0.3444], ["N", 0.6624, 0.9998, 0.5778], ["Zn", 0.7359, 0.8514, 0.8402], ["Zn", 0.3903, 0.0303, 0.6206], ["O", 0.6347, 0.7439, 0.5332], ["N", 0.1715, 0.442, 0.8619], ["Zn", 0.9, 0.3807, 0.3237], ["Zn", 0.0526, 0.3109, 0.1366], ["Zn", 0.2704, 0.8547, 0.5541], ["Zn", 0.5655, 0.6132, 0.4706], ["Zn", 0.1593, 0.5209, 0.5843], ["O", 0.8054, 0.1174, 0.4098], ["O", 0.6706, 0.4453, 0.8471], ["Zn", 0.529, 0.0204, 0.2057], ["Ta", 0.6629, 0.0766, 0.4412], ["O", 0.9934, 0.5111, 0.3519], ["Zn", 0.4599, 0.6692, 0.9211], ["Zn", 0.5121, 0.4774, 0.2919], ["Zn", 0.7727, 0.5819, 0.8905], ["Zn", 0.9084, 0.553, 0.6823], ["Zn", 0.4304, 0.1193, 0.9981], ["O", 0.2272, 0.768, 0.0303], ["O", 0.2934, 0.4829, 0.0879], ["O", 0.196, 0.4886, 0.4316], ["Zn", 0.1331, 0.2638, 0.366], ["O", 0.6983, 0.2046, 0.794], ["Zn", 0.3073, 0.0902, 0.2096], ["O", 0.9414, 0.2823, 0.7955], ["Zn", 0.0318, 0.1762, 0.7101], ["O", 0.4323, 0.1691, 0.2336], ["Zn", 0.673, 0.3143, 0.3701], ["N", 0.1973, 0.2031, 0.729], ["O", 0.1966, 0.3563, 0.2586], ["O", 0.7034, 0.7031, 0.8112], ["O", 0.8105, 0.3577, 0.4474], ["O", 0.4397, 0.6507, 0.0836], ["Zn", 0.3125, 0.3066, 0.6895], ["N", 0.0865, 0.2387, 0.0026], ["Zn", 0.1396, 0.7592, 0.3311], ["O", 0.0648, 0.8398, 0.2079], ["Ta", 0.7074, 0.1182, 0.9407], ["O", 0.7219, 0.0626, 0.0814], ["Zn", 0.1693, 0.1149, 0.0348], ["Zn", 0.3408, 0.3806, 0.206], ["O", 0.9143, 0.0621, 0.188], ["O", 0.1856, 0.1197, 0.3043], ["Zn", 0.9491, 0.2045, 0.9424], ["Zn", 0.4036, 0.8544, 0.7674], ["N", 0.6569, 0.9887, 0.8605], ["O", 0.8637, 0.8795, 0.4967], ["Zn", 0.2036, 0.9862, 0.391]]}, "run_times": ["r²SCAN and HSE06 on the channel's crystal in our DFT code (4 atoms): 11 s on 16 vCPUs (Intel Xeon).", "melt, quench and vibrations of the glass with PET-MAD, 6 runs (140 atoms): 3,930 to 4,071 s each on 4 vCPUs (AMD EPYC).", "r²SCAN relaxation of the glass in our DFT code, 6 runs (140 atoms): 336 to 2,081 s each on 16 vCPUs (AMD EPYC, Intel Xeon).", "levels of the glass in our DFT code, once with HSE06 and twice with dielectric-dependent PBE0, 6 runs (140 atoms): 704 to 1,153 s each on 16 vCPUs (AMD EPYC).", "melt and quench of the insulator on the channel with PET-MAD, 10 runs (316 atoms): 930 to 1,971 s each on 16 vCPUs (AMD EPYC, Intel Xeon).", "r²SCAN relaxation of the stack in our DFT code, 10 runs (406 atoms): 478 to 844 s each on 16 vCPUs (AMD EPYC, Intel Xeon)."]}